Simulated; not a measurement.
{"formula": "Mg4In3Bi2", "space_group": "P-1", "property": "plasma frequency and Fermi velocity", "method": {"name": "r²SCAN+rVV10", "program": "The DFT code and BoltzTraP2 26.3.1", "known_error": "In our tests on 28 metals, its plasma frequencies missed the measured ones by 13% in the median and were mostly too high, most of all in the magnets Fe and FeSn, at 1.7 and 2.6 times the measured."}, "notes": ["BoltzTraP2 interpolated the bands from 11426 irreducible k-points. The sums over the Fermi surface are at 300 K, without spin–orbit coupling. The plasma frequency is Drude's, unscreened. All electrons are taken to have one mean free path λ, which isn't calculated. Correlations that make electrons heavier are left out.", "The remaining notes are on the crystal's structure and ground state.", "The crystal's structure is within 0.1 Å of space group C2/m."], "values": {"plasma_frequency_eV": 5.4, "rms_fermi_velocity_1e5_m_per_s": 8.49, "resistivity_times_mean_free_path_1e-16_ohm_m2": 15.4, "lowest_plasma_frequency_eV": 4.73, "highest_plasma_frequency_eV": 5.81, "resistivity_times_mean_free_path_along_best_axis_1e-16_ohm_m2": 13.9, "resistivity_times_mean_free_path_along_worst_axis_1e-16_ohm_m2": 18.7}, "structure": {"cell": {"a": 4.566, "b": 5.448, "c": 10.06, "alpha": 80.71, "beta": 89.79, "gamma": 65.2}, "sites": [["Mg", "2i", 0.0079, 0.9844, 0.3366], ["Mg", "2i", 0.3441, 0.3118, 0.1154], ["In", "1a", 0, 0, 0], ["In", "2i", 0.3365, 0.3257, 0.4475], ["Bi", "2i", 0.326, 0.3498, 0.7956]], "relaxed_in": "r²SCAN+rVV10", "starting_structure": "a calculated one from the Alexandria database"}, "ground_state": {"method": "r²SCAN+rVV10", "program": "dft", "energy_above_hull_meV_per_atom": 127, "magnetic_order": "none"}, "notes_on_the_results": {"notes": ["The plasma frequency is 5.81 eV at 10° from the normal to the ac plane, 5.60 at 2° from a and 4.73 normal to the ab plane, with a root mean square of 5.40. On their own k-mesh, these sums have 0.39 states per eV and atom at the Fermi level.", "The resistivity times λ is 13.9 × 10⁻¹⁶ Ω m² at 7° from the normal to the ac plane, 14.4 at 4° from a and 18.7 at 4° from the normal to the ab plane, with a harmonic mean of 15.4."]}, "run_times": {"this_property": ["r²SCAN+rVV10 single point with band energies, 14 runs (9 atoms, 224 k-points): from 12 s (bands at 181 k-points) to 67 s (bands at 2,285 k-points) on 16 vCPUs, summing to 8.7 min.", "BoltzTraP2, band interpolation and Boltzmann transport, 3 runs (9 atoms): from 7 s (6 bands, 181 irreducible k-points) to 16 s (7 bands, 1,362 irreducible k-points) on 4 vCPUs (Intel Xeon), summing to 36 s.", "BoltzTraP2, band interpolation and Boltzmann transport, 2 runs (9 atoms, 7 bands): 38 s (3,962 irreducible k-points) and 6.5 min (11,426 irreducible k-points) on 32 vCPUs.", "Together these used 6.2 vCPU-hours."]}}